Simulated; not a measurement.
{"material": "amorphous C₃₈H₂₄B₂₀N₁₈ at 3.118 g/cm³", "nominal_atomic_percent": {"B": 20.0, "C": 38.0, "H": 24.0, "N": 18.0}, "how_its_cells_were_made": "Learned potentials (NEPs) cooled 6 melts of about 119 atoms (starting temperature 4000 K) at 35 to 560 K/ps, at the stated density. Of several coolings of each, the amorphous one of lowest energy was annealed by the learned potential PET-MAD. The amorphous ones were 6 from NEP89. VASP, in r²SCAN+rVV10 without spin, then relaxed each glass's atoms at 0 K. Springs hindered gas molecules from forming while it was hot. The density is an input. So fast a quench leaves far more dangling bonds than a real film has, and the composition may really crystallise or unmix.", "cell": "Number 2 of 6. One cell's values scatter about the glass's.", "atoms_in_the_cell": {"B": 24, "C": 46, "H": 28, "N": 22}, "structure": {"method": "A learned potential's quench, last relaxed in r²SCAN+rVV10 by our DFT code.", "cubic_cell_side_angstrom": 8.488, "positions_angstrom": {"B": [[0.07, 0.01, 6.63], [2.97, 7.37, 7.76], [5.8, 5.96, 1.52], [6.9, 7.01, 6.47], [4.3, 7.01, 3.82], [0.48, 7.85, 0.38], [0.69, 4.92, 3.98], [8.15, 5.27, 0.58], [3.65, 0.61, 6.57], [4.76, 2.98, 5.48], [7.23, 4.56, 6.83], [3.72, 4.41, 1.26], [0.67, 2.66, 8.3], [6.83, 2.04, 4.31], [6.93, 8.23, 4.52], [2.39, 7.09, 5.39], [1.16, 3.88, 6.03], [2.76, 3.27, 3.37], [1.49, 5.1, 2.13], [7.97, 6.59, 2.54], [3.44, 0.97, 3.83], [0.32, 0.48, 2.85], [6.48, 1.11, 2.3], [1.64, 1.73, 7.14]], "C": [[8.43, 3.64, 3.77], [5.67, 6.23, 3.71], [1.17, 2.76, 3.52], [6.09, 7.15, 7.8], [3.71, 7.05, 2.38], [3.86, 2.78, 7.99], [3.67, 3.82, 4.53], [5.47, 0.37, 5.11], [8.09, 2.76, 7.24], [4.43, 3.7, 6.89], [1.6, 8.28, 3.46], [8.13, 3.54, 6.04], [3.08, 4.99, 5.21], [1.29, 1.87, 4.72], [4.84, 2.11, 0.39], [3.8, 6.06, 7.45], [5.89, 5.29, 4.79], [2.16, 0.72, 4.48], [1.67, 3.89, 8.48], [5.69, 0.08, 7.78], [5.63, 3.61, 3.12], [7.02, 0.79, 8.18], [4.8, 0.65, 0.33], [1.05, 5.87, 7.18], [5.27, 0.19, 1.67], [6.88, 2.07, 7.47], [1.57, 6.91, 8.18], [5.73, 6.22, 5.91], [3.29, 4.84, 6.72], [8.12, 5.57, 7.53], [0.9, 1.84, 2.31], [7.13, 1.68, 1.0], [3.37, 0.33, 0.01], [2.43, 0.4, 1.16], [2.31, 1.68, 1.8], [5.73, 4.5, 7.38], [6.0, 4.04, 0.27], [2.44, 7.85, 2.22], [1.84, 4.59, 7.21], [8.47, 2.3, 1.18], [1.19, 6.19, 5.72], [4.9, 7.25, 1.54], [5.26, 5.97, 7.28], [6.16, 2.6, 0.26], [5.14, 4.06, 4.44], [2.44, 0.05, 5.81]], "H": [[7.7, 6.56, 7.7], [3.41, 6.14, 1.94], [5.1, 7.02, 5.61], [1.48, 0.46, 0.6], [2.42, 2.41, 1.07], [0.26, 6.51, 5.27], [6.38, 7.7, 2.8], [6.92, 4.97, 4.73], [7.0, 4.28, 0.58], [4.5, 2.33, 1.4], [0.32, 1.51, 5.02], [3.64, 5.75, 8.48], [4.8, 3.68, 2.48], [5.55, 5.56, 2.87], [2.82, 2.71, 5.65], [6.27, 2.03, 6.57], [1.78, 7.1, 1.88], [1.34, 7.34, 3.9], [6.45, 4.18, 2.74], [4.54, 7.14, 0.54], [8.16, 3.28, 1.49], [6.62, 7.04, 0.23], [7.89, 3.72, 2.85], [4.97, 1.89, 3.25], [7.44, 8.2, 1.48], [4.49, 0.58, 2.27], [1.96, 6.29, 0.48], [3.21, 5.25, 3.12]], "N": [[5.09, 4.79, 1.07], [1.61, 4.93, 5.08], [7.46, 0.8, 3.57], [1.82, 2.57, 5.85], [8.15, 0.04, 7.98], [2.83, 4.57, 2.47], [3.36, 6.33, 4.77], [7.69, 7.92, 5.73], [5.0, 0.27, 6.51], [0.95, 4.7, 0.95], [3.05, 3.63, 0.35], [3.1, 1.57, 7.59], [8.36, 7.91, 1.77], [4.48, 0.02, 4.17], [5.91, 2.25, 3.1], [7.26, 5.8, 1.56], [5.67, 1.79, 5.19], [3.32, 2.01, 2.79], [1.37, 0.41, 6.64], [0.72, 5.91, 3.01], [7.62, 3.14, 4.78], [6.8, 7.09, 3.5]]}}, "density": {"method": "It's an input.", "g_per_cm3": 3.12}, "pressure": {"method": "The static pressure at that density, in r²SCAN+rVV10 by our DFT code.", "known_error": "It was within 1.5 GPa of VASP's in 19 films. It depends on the quench, and isn't a prediction of a deposited film's stress.", "caution": "Some of these results are doubtful; see the notes after them.", "gpa": 48.5, "notes_on_the_results": {"caution": ["At this density the quenched network is strongly compressed, so the values below aren't those of a film that is free of stress."]}}, "thermal_conductivity": {"method": "Calculated by the harmonic theory of Allen and Feldman, in r²SCAN+rVV10 without spin, by our plane-wave PAW DFT code. That relaxed the cell's atoms again at its volume, to 0.003 eV/Å, and found its force constants by perturbation theory, at 500 eV and the k-point (¼, ¼, ¼). They were interpolated to 4×4×4 wavevectors. The long-ranged forces of the Born charges are left out in this cell, where the filled and empty levels at that k-point, which may be a defect's, lie within 0.5 eV, and the levels there are smeared by 0.05 eV. A mode's diffusivity sums its couplings to the others by the heat flux, and we gave that sum's delta function a Gaussian's standard deviation of 2.9 meV, which is four spacings of the lower half of the modes. The modes have Bose–Einstein statistics, and the structure is frozen at every temperature. Anharmonicity, the long free paths of sound waves, any electrons' heat and a film's interfaces are left out.", "known_error": "It failed its check, and can read far too low. For 17 films of silicon nitride, silicon and carbon at room temperature, it gave a median 0.7 of the measured value, and 0.4 to 1.0 for eight in ten. It told them apart no better than one constant does. Hydrogenated silicon came out at a third of the measured value, and a bulk diamond-like carbon at under a tenth. Three carbon films read 0.8 to 1.5 at room temperature, and 0.4 to 0.9 at 100 K.", "cautions": ["Some of these results are doubtful; see the notes after them."], "at_300_k_w_per_m_k": 2.01, "along_x_y_and_z_at_300_k_w_per_m_k": [2.25, 1.98, 1.8], "by_temperature_w_per_m_k": {"100 K": 0.443, "150 K": 0.863, "200 K": 1.29, "250 K": 1.68, "300 K": 2.01, "400 K": 2.52, "500 K": 2.86, "600 K": 3.09}, "notes_on_the_results": {"cautions": ["In this cell, halving or doubling the Gaussian changes the value at 300 K by 12%.", "In this cell, halving or doubling the Gaussian changes the value at 100 K by 39%."]}}, "run_times": ["r²SCAN+rVV10 relaxation, perturbation theory and Allen–Feldman sums in our DFT code (120 atoms): 208 s on 16 vCPUs (AMD EPYC)."]}